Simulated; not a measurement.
{"formula": "RbLiThCl6", "space_group": "P-31c", "property": "relaxed structure and formation energy", "method": {"name": "r²SCAN+rVV10", "program": "our DFT code"}, "notes": ["A learned potential took the relaxation's first steps, and DFT finished it. No distortion of lower symmetry was looked for, except any that an order of spins or orbitals brings, so the crystal may be unstable against one.", "The values with spin–orbit coupling rest on a further run, with no atom moved. All the others leave it out. In our tests on ThN and ThTe, the coupling raised the formation energy by 0.01 eV per atom in our DFT code, but by 0.06 and 0.03 in VASP.", "The hull is built from a list of measured and predicted phases of these elements, in the same method. Most of those were relaxed by a learned potential and then loosely by DFT, which in a few left the potential's cell as it was.", "In our tests the cohesive energies of Th to Cm missed by up to 1 eV per atom.", "The formation energy is relative to bcc Rb, bcc Li, fcc Th and Cl₂ molecules.", "Our list of phases has no other structure of this formula, so none was compared.", "Thorium has no stable isotope, so this crystal is radioactive.", "The gap of a halide in r²SCAN+rVV10 is typically 25 to 35% too narrow, by our tests.", "With spin–orbit coupling a gap in r²SCAN+rVV10 is usually too narrow, so it needn't be nearer the real one than the gap without."], "structure": {"cell": {"a": 6.815, "c": 14.181}, "sites": [["Rb", "2b", 0, 0, 0], ["Li", "2c", "1/3", "2/3", 0.25], ["Th", "2d", "2/3", "1/3", 0.25], ["Cl", "12i", 0.012, 0.3758, 0.1431]], "relaxed_in": "r²SCAN+rVV10", "before_relaxation": {"source": "a calculated one from the Alexandria database", "space_group": "P-31c", "cell": {"a": 6.948, "c": 14.715}, "sites": [["Rb", "2b", 0, 0, 0], ["Li", "2c", "1/3", "2/3", 0.25], ["Th", "2d", "2/3", "1/3", 0.25], ["Cl", "12i", 0.006, 0.3745, 0.1464]]}}, "values": {"formation_energy_eV_per_atom": -2.402, "energy_above_hull_meV_per_atom": 57, "cohesive_energy_eV_per_atom": 4.26, "band_gap_eV": 5.36, "gap_is_direct": true, "least_direct_gap_eV": 5.36, "density_g_per_cm3": 3.13, "volume_Å3_per_atom": 31.68, "magnetic_order": "none", "formation_energy_with_spin_orbit_eV_per_atom": -2.402, "band_gap_with_spin_orbit_eV": 5.26, "least_direct_gap_with_spin_orbit_eV": 5.26, "dimensions_of_bonding": 3, "is_polar": false, "nearest_neighbours_Å": {"Li–Cl": 2.59, "Th–Cl": 2.69, "Rb–Cl": 3.24}, "neighbours": {"Rb": "6 Cl at 3.24 Å [RbCl₆ octahedron, angles 85 to 95°]", "Li": "6 Cl at 2.59 Å [LiCl₆ octahedron, angles 86 to 97°]", "Th": "6 Cl at 2.69 Å [ThCl₆ octahedron, angles 82 to 97°]", "Cl": "1 Li at 2.59 Å, 1 Th at 2.69 Å and 1 Rb at 3.24 Å"}, "shortest_distances_of_other_pairs_Å": {"Li–Th": 3.93}, "lowest_mixture_of_other_formulas": [{"formula": "Rb2ThCl6", "space_group": "C2/c", "share_of_atoms": 0.5, "formation_energy_eV_per_atom": -2.536, "structure_is_by_analogy": true}, {"formula": "ThCl4", "space_group": "I4_1/a", "share_of_atoms": 0.278, "formation_energy_eV_per_atom": -2.589, "structure_is_from": "the Materials Project"}, {"formula": "LiCl", "space_group": "Fm-3m", "share_of_atoms": 0.222, "formation_energy_eV_per_atom": -2.126, "structure_is_from": "the Materials Project"}], "energy_above_that_mixture_meV_per_atom": 57}, "notes_on_the_results": {"notes": ["Through its 6 Cl, Li shares edges with 3 Th. Through its 6 Cl, Th shares edges with 3 Li. That count leaves out Rb.", "No moments survive from a start with parallel spins.", "The band gap is direct, at M. The conduction bands are as low at L, to within 0.01 eV."], "on_the_method": {"known_error": "On compounds with a large volume per atom in our tests, it missed measured formation enthalpies by 0.06 eV per atom and volumes by 1.7% on average. Its competing phases and elements may have used any of our builds. Put on one zero, their energies agreed within 0.13 meV per atom in nine of ten, but about one magnetic run in fifty ended in another state."}}, "run_times": {"relaxation_and_ground_state": ["The learned potential PET-MAD, first guess at the structure, which DFT may not use (18 atoms): 10 s on 4 vCPUs (AMD EPYC).", "Our DFT code, r²SCAN+rVV10 single point, 2 runs (18 atoms): 6 s (75 k-points) and 10 s (32 k-points, spin-polarised) on 16 vCPUs.", "Our DFT code, r²SCAN+rVV10 single point (18 atoms, 12 k-points): 11 s on 4 vCPUs (AMD EPYC).", "Our DFT code, r²SCAN+rVV10 relaxation (18 atoms, 32 k-points, 7 steps): 14 s on 16 vCPUs (AMD EPYC).", "Our DFT code, r²SCAN+rVV10 single point with band energies, 2 runs (18 atoms, 32 k-points): 11 s (bands at 30 k-points) and 13 s (bands at 29 k-points) on 16 vCPUs (AMD EPYC).", "Our DFT code, r²SCAN+rVV10+SOC single point with band energies, 2 runs (18 atoms, 12 k-points): 11 s (bands at 9 k-points) and 13 s (with a search for the band edges over many further k-points) on 16 vCPUs (AMD EPYC).", "Together these used 22 vCPU-minutes."]}}